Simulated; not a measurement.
{"material": "amorphous SiO₂/largely crystalline HfO₂ with an oxide layer of 75% Ti and 25% Bi", "family": "dipole layers between amorphous silica and largely crystalline hafnia", "design": {"dopant": "Ti", "codopant": "Bi", "share": 25}, "added_cations_1e14_per_cm2": {"Bi": 1.81, "Ti": 5.44}, "method": "Learned potentials made this structure. NEP89 quenched the two films, and PET-MAD relaxed them, and then, with every mass set to 25 u, melted the middle of the stack at 5000 K, held it at 3200 K for 4.5 ps, cooled it to 1400 K in 9 ps and then to 100 K, and relaxed it. r²SCAN at 500 eV (PAW, Γ point, dipole correction) then relaxed it for up to 12 steps, towards 0.12 eV/Å. Atoms tagged 0 stayed where the potentials put them, and those tagged 2 moved as one body. The undoped stacks' and crystalline oxides' values were calculated beforehand in the DFT code, with the same PAW files. A threshold shift is the vacuum step of a blank, which is the same stack with a layer of HfO₂, less this stack's.", "check_against_measurements": "This method missed its check: for six elements, differences between mean shifts were 0.32 V off, where 0.25 was allowed and predicting no change gives 0.44. That supports a large change's direction, and not its size. The other quantities are unchecked. No measured shift was compared for Bi. Measured with Ti alone, in other stacks: about +0.25 V for 1 nm of its oxide (Maeng et al., Applied Physics Letters 96, 082905, 2010).", "limits": "There is no silicon channel, gate metal or fixed charge, and the layer was put at the interface by hand. The potentials have no explicit long-range electrostatics. PET-MAD's energies favour large dipoles more than r²SCAN's do, so it probably exaggerates differences between layers. The slab's free faces can set its gap. The melt's height is fixed by an assumed volume for each oxide, which the added thickness mostly repeats.", "note": "This is one small glass. Its step scatters from glass to glass by 0.6 to 1.2 V, depending on the layer, so only the mean of many is a prediction. A state's shares are as the DFT code divides it among the atoms, and another division would give other shares.", "zero_of_the_shifts": "The blank only adds HfO₂ to HfO₂, which should shift nothing, yet its vacuum step lies 0.26 ± 0.05 V from that of the stack with no layer, for an unknown cause. So the zero of these shifts is unsure by about that much, and those from the blank were mostly more negative than the measured ones.", "threshold_shift_of_all_cells_V": {"mean": -0.28, "standard_error": 0.057, "cells": 126, "mean_from_the_stack_with_no_layer": -0.018}, "r2SCAN": {"vacuum_step_hafnia_less_silica_eV": -0.838, "slab_gap_eV": 2.648, "highest_filled_state_shares": {"O": 0.94, "Si": 0.0, "Hf": 0.06, "Ti": 0.0, "Bi": 0.0}, "lowest_empty_state_shares": {"O": 0.22, "Si": 0.0, "Hf": 0.04, "Ti": 0.73, "Bi": 0.01}, "threshold_shift_V": -0.807, "largest_force_left_eV_per_angstrom": 0.102, "dopants": {"Bi": {"effective_coordination_number": 3.26, "oxygen_bond_angstrom": 2.178, "share_of_its_oxygens_on_Si": 0.67, "share_of_its_oxygens_on_Hf": 0.17}, "Ti": {"effective_coordination_number": 4.21, "oxygen_bond_angstrom": 1.856, "share_of_its_oxygens_on_Si": 0.41, "share_of_its_oxygens_on_Hf": 0.41}}, "Si_O_Si_bridges": 41, "oxygens_on_one_Si": 16, "O_O_bonds": 0}, "structure_from_the_learned_potentials": {"cell_angstrom": [10.5, 10.5, 29.0], "elements": "O O O O O O Si Si Si O O O Si O Si Si Si Si O O O O O Si O O O Si O O Si O O O Si O O O Si O O Si O O O O O Si Si O Si O O O O O Si O O Si O Si O Si Si Si O O Si O O O O Hf Hf O Hf Hf O O Hf O O O Hf O O O O O O O Hf O Hf O O O O O Hf Hf O O O Hf Hf Hf O Hf O Hf O O O Hf O Hf O O O O O Hf O O O O O Hf O O Hf O Hf O O O Hf O O Hf Hf O Ti O O Ti O Bi O Ti O Ti O O O O Bi Ti O O O Ti O O O", "tags": "11001100000011010001100001110101101101101100000100001011100001010101011112222112122221212122212121222122211211112112121221211112221211111111221211111111111111111111111", "positions_angstrom": [[2.58, 3.638, 13.329], [3.279, 4.918, 10.491], [2.245, 6.961, 5.923], [9.739, 0.756, 5.136], [0.879, 3.765, 10.808], [6.438, 10.2, 10.4], [4.377, 3.445, 6.704], [8.325, 4.834, 6.484], [2.793, 5.748, 6.851], [3.972, 4.904, 6.072], [1.731, 2.239, 8.774], [9.006, 8.667, 5.464], [3.628, 1.062, 11.192], [3.701, 7.498, 10.646], [6.05, 4.673, 8.712], [6.533, 0.667, 11.694], [5.438, 9.182, 6.54], [8.047, 7.608, 6.261], [8.058, 1.578, 6.907], [8.845, 4.005, 11.725], [2.383, 8.074, 12.951], [2.16, 9.079, 7.673], [0.265, 2.458, 6.713], [9.608, 6.411, 8.495], [4.755, 3.789, 8.264], [7.035, 3.883, 9.734], [5.06, 8.603, 12.628], [0.96, 10.226, 11.176], [3.973, 8.956, 5.865], [7.539, 1.873, 11.334], [6.451, 1.424, 6.785], [9.217, 7.145, 16.402], [1.9, 0.995, 14.042], [10.213, 9.863, 7.343], [2.325, 2.497, 14.546], [9.436, 2.718, 9.497], [1.187, 9.284, 5.266], [5.496, 5.981, 9.456], [7.462, 3.729, 16.454], [9.506, 5.06, 7.597], [9.582, 6.103, 10.091], [2.389, 4.032, 11.582], [5.422, 9.258, 8.184], [1.712, 4.614, 7.323], [3.032, 2.526, 6.59], [6.487, 8.022, 6.134], [5.645, 2.652, 6.072], [3.886, 6.197, 9.688], [9.346, 2.083, 6.047], [3.34, 6.514, 8.164], [2.411, 8.58, 6.138], [6.914, 4.845, 7.331], [2.123, 4.284, 20.193], [8.411, 7.38, 7.87], [0.397, 1.203, 10.896], [7.164, 10.431, 12.999], [0.505, 2.446, 9.904], [0.404, 7.352, 8.267], [8.251, 6.157, 5.548], [1.647, 2.975, 7.345], [6.047, 0.08, 5.981], [3.816, 7.63, 12.26], [5.942, 1.275, 8.318], [8.201, 3.114, 10.525], [10.173, 9.781, 5.722], [5.431, 0.012, 9.169], [8.738, 3.546, 5.563], [4.0, 0.482, 9.728], [0.667, 8.96, 8.287], [7.9, 9.44, 17.978], [0.7, 9.398, 9.829], [3.005, 2.524, 11.185], [8.533, 3.771, 17.815], [2.096, 4.483, 22.332], [9.093, 4.476, 22.338], [0.344, 0.341, 22.04], [0.349, 7.066, 23.433], [7.408, 8.265, 19.634], [7.826, 9.915, 15.524], [7.347, 5.592, 22.053], [1.978, 2.319, 19.794], [7.347, 0.343, 22.047], [5.598, 5.922, 23.864], [0.328, 3.063, 21.849], [3.845, 1.813, 23.433], [8.927, 4.502, 20.167], [2.094, 0.673, 23.85], [7.555, 1.483, 19.342], [5.593, 3.111, 23.817], [2.094, 9.65, 20.233], [2.104, 8.366, 23.796], [3.863, 8.315, 21.844], [0.34, 1.814, 23.432], [5.509, 0.738, 17.292], [3.854, 7.068, 23.432], [0.428, 5.14, 17.766], [9.1, 8.363, 23.81], [6.195, 3.526, 17.663], [2.1, 5.926, 23.856], [2.087, 3.113, 23.799], [5.599, 9.728, 22.328], [2.412, 5.305, 18.558], [9.096, 0.668, 23.858], [3.848, 0.343, 22.038], [5.604, 8.364, 23.808], [4.335, 2.476, 17.406], [0.098, 3.134, 17.068], [5.599, 4.477, 22.34], [0.256, 9.618, 12.476], [9.121, 0.612, 18.689], [9.478, 1.353, 16.713], [5.417, 5.982, 17.504], [5.59, 0.668, 23.855], [0.149, 1.875, 19.001], [10.463, 9.409, 17.907], [7.343, 1.814, 23.44], [9.635, 6.087, 13.253], [9.095, 9.727, 22.33], [3.928, 6.707, 16.196], [9.102, 5.921, 23.862], [3.853, 3.064, 21.851], [9.109, 9.706, 20.211], [3.851, 5.59, 22.048], [0.463, 8.55, 19.716], [1.987, 3.14, 17.907], [3.645, 1.678, 19.096], [8.951, 4.125, 15.52], [9.086, 3.111, 23.815], [7.341, 3.061, 21.854], [2.097, 9.732, 22.324], [5.623, 9.114, 20.102], [0.345, 5.589, 22.047], [3.743, 8.406, 19.639], [3.572, 2.375, 15.565], [7.228, 3.393, 19.675], [1.017, 3.08, 15.338], [5.653, 4.281, 20.258], [1.736, 7.125, 19.281], [9.155, 5.68, 18.608], [7.178, 6.408, 18.688], [0.343, 8.314, 21.847], [7.351, 7.068, 23.439], [8.491, 6.051, 14.876], [7.353, 8.312, 21.849], [1.483, 9.707, 13.916], [4.041, 6.197, 13.034], [5.686, 8.156, 17.45], [10.108, 5.32, 11.666], [10.437, 9.461, 15.044], [2.269, 6.076, 14.092], [6.842, 5.258, 16.022], [6.347, 8.938, 13.849], [7.209, 7.419, 14.167], [6.348, 9.805, 16.836], [5.243, 9.393, 15.267], [7.08, 2.4, 15.554], [9.334, 7.285, 19.702], [5.006, 1.116, 12.069], [8.626, 1.304, 14.688], [3.827, 8.511, 16.315], [3.273, 9.155, 17.883], [3.965, 4.546, 17.509], [4.157, 6.528, 19.058], [9.433, 9.001, 16.41], [2.423, 8.89, 15.284], [1.483, 5.457, 12.185], [2.531, 10.424, 11.665]]}, "structure_after_r2SCAN": {"cell_angstrom": [10.5, 10.5, 29.0], "elements": "O O O O O O Si Si Si O O O Si O Si Si Si Si O O O O O Si O O O Si O O Si O O O Si O O O Si O O Si O O O O O Si Si O Si O O O O O Si O O Si O Si O Si Si Si O O Si O O O O Hf Hf O Hf Hf O O Hf O O O Hf O O O O O O O Hf O Hf O O O O O Hf Hf O O O Hf Hf Hf O Hf O Hf O O O Hf O Hf O O O O O Hf O O O O O Hf O O Hf O Hf O O O Hf O O Hf Hf O Ti O O Ti O Bi O Ti O Ti O O O O Bi Ti O O O Ti O O O", "tags": "11001100000011010001100001110101101101101100000100001011100001010101011112222112122221212122212121222122211211112112121221211112221211111111221211111111111111111111111", "positions_angstrom": [[2.681, 3.736, 13.255], [3.311, 4.99, 10.492], [2.245, 6.961, 5.923], [9.739, 0.756, 5.136], [0.904, 3.823, 10.802], [6.442, 10.227, 10.383], [4.377, 3.445, 6.704], [8.325, 4.834, 6.484], [2.793, 5.748, 6.851], [3.972, 4.904, 6.072], [1.731, 2.239, 8.774], [9.006, 8.667, 5.464], [3.635, 1.137, 11.145], [3.762, 7.584, 10.589], [6.05, 4.673, 8.712], [6.55, 0.76, 11.622], [5.438, 9.182, 6.54], [8.047, 7.608, 6.261], [8.058, 1.578, 6.907], [8.898, 4.036, 11.736], [2.463, 8.179, 12.912], [2.16, 9.079, 7.673], [0.265, 2.458, 6.713], [9.608, 6.411, 8.495], [4.755, 3.789, 8.264], [7.065, 3.949, 9.741], [5.09, 8.78, 12.546], [0.975, 10.273, 11.153], [3.973, 8.956, 5.865], [7.578, 1.924, 11.236], [6.451, 1.424, 6.785], [9.286, 7.493, 16.306], [2.031, 1.137, 14.017], [10.213, 9.863, 7.343], [2.381, 2.664, 14.497], [9.476, 2.796, 9.471], [1.187, 9.284, 5.266], [5.515, 6.002, 9.429], [7.52, 4.053, 16.382], [9.506, 5.06, 7.597], [9.57, 6.126, 10.085], [2.414, 4.106, 11.567], [5.422, 9.258, 8.184], [1.712, 4.614, 7.323], [3.032, 2.526, 6.59], [6.487, 8.022, 6.134], [5.645, 2.652, 6.072], [3.918, 6.25, 9.674], [9.346, 2.083, 6.047], [3.34, 6.514, 8.164], [2.411, 8.58, 6.138], [6.914, 4.845, 7.331], [2.203, 4.717, 20.069], [8.411, 7.38, 7.87], [0.389, 1.245, 10.89], [7.203, 10.596, 12.946], [0.529, 2.496, 9.912], [0.404, 7.352, 8.267], [8.251, 6.157, 5.548], [1.647, 2.975, 7.345], [6.047, 0.08, 5.981], [3.888, 7.75, 12.199], [5.942, 1.275, 8.318], [8.251, 3.19, 10.504], [10.173, 9.781, 5.722], [5.423, 0.014, 9.16], [8.738, 3.546, 5.563], [3.99, 0.492, 9.704], [0.667, 8.96, 8.287], [7.933, 9.796, 17.893], [0.708, 9.424, 9.822], [2.997, 2.585, 11.124], [8.585, 4.144, 17.748], [2.215, 4.906, 22.215], [9.212, 4.9, 22.222], [0.463, 0.764, 21.924], [0.468, 7.489, 23.317], [7.538, 8.638, 19.575], [7.825, 10.231, 15.455], [7.466, 6.015, 21.937], [1.985, 2.756, 19.674], [7.466, 0.766, 21.931], [5.717, 6.346, 23.748], [0.447, 3.486, 21.733], [3.964, 2.236, 23.316], [9.027, 4.903, 20.063], [2.213, 1.096, 23.734], [7.606, 1.849, 19.28], [5.712, 3.534, 23.701], [2.203, 10.027, 20.112], [2.223, 8.789, 23.68], [3.982, 8.738, 21.728], [0.459, 2.238, 23.316], [5.577, 1.089, 17.202], [3.973, 7.491, 23.316], [0.478, 5.514, 17.607], [9.219, 8.787, 23.694], [6.266, 3.831, 17.58], [2.219, 6.35, 23.74], [2.206, 3.536, 23.683], [5.718, 10.151, 22.212], [2.463, 5.698, 18.413], [9.215, 1.091, 23.741], [3.967, 0.766, 21.922], [5.723, 8.788, 23.691], [4.395, 2.814, 17.351], [0.129, 3.494, 16.954], [5.718, 4.9, 22.224], [0.295, 9.66, 12.462], [9.146, 0.996, 18.58], [9.463, 1.714, 16.62], [5.494, 6.312, 17.464], [5.709, 1.091, 23.739], [0.163, 2.267, 18.889], [10.501, 9.791, 17.798], [7.462, 2.237, 23.324], [9.659, 6.266, 13.182], [9.214, 10.15, 22.214], [3.981, 6.974, 16.094], [9.221, 6.344, 23.745], [3.972, 3.487, 21.735], [9.209, 10.096, 20.1], [3.97, 6.013, 21.932], [0.56, 8.945, 19.599], [2.005, 3.532, 17.798], [3.654, 2.059, 19.022], [9.048, 4.447, 15.476], [9.205, 3.534, 23.699], [7.46, 3.484, 21.738], [2.216, 10.155, 22.208], [5.73, 9.477, 19.952], [0.464, 6.012, 21.931], [3.842, 8.797, 19.525], [3.611, 2.635, 15.533], [7.328, 3.776, 19.586], [1.032, 3.245, 15.215], [5.786, 4.747, 20.121], [1.797, 7.532, 19.092], [9.233, 6.073, 18.499], [7.277, 6.815, 18.586], [0.462, 8.737, 21.731], [7.47, 7.491, 23.323], [8.55, 6.358, 14.825], [7.472, 8.736, 21.733], [1.512, 9.886, 13.881], [4.15, 6.334, 12.982], [5.732, 8.438, 17.269], [10.137, 5.389, 11.667], [10.428, 9.9, 14.977], [2.375, 6.242, 14.052], [6.919, 5.583, 15.957], [6.339, 9.173, 13.79], [7.247, 7.698, 14.137], [6.36, 10.122, 16.752], [5.208, 9.723, 15.156], [7.133, 2.77, 15.425], [9.451, 7.655, 19.612], [5.031, 1.231, 11.991], [8.654, 1.606, 14.603], [3.848, 8.781, 16.191], [3.402, 9.533, 17.745], [4.044, 4.874, 17.451], [4.204, 6.907, 18.957], [9.455, 9.35, 16.339], [2.309, 8.968, 15.256], [1.506, 5.538, 12.174], [2.537, 10.507, 11.65]]}, "run_times": ["melt and quench of 2 cells with the learned potential PET-MAD, 64 runs (167 atoms): 2,158 to 6,281 s each on 4 vCPUs (AMD EPYC, Intel Xeon).", "r²SCAN relaxation, 128 runs (167 atoms): 103 to 1,185 s each on 16 vCPUs (AMD EPYC, Intel Xeon).", "HSE06 single point, 4 runs (167 atoms): 488 to 725 s each on 16 vCPUs (AMD EPYC, Intel Xeon)."]}